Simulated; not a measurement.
{"formula": "CH2ClI", "space_group": "Pna2_1", "property": "refractive index and optical absorption", "method": {"name": "r²SCAN+rVV10 by independent particles, moved to HSE06's gap, without excitons, local fields, phonons or spin–orbit coupling", "program": "dft", "known_error": "In our tests on three crystals of molecules or rare-gas atoms the refractive index was 6 to 9% too high, partly because their relaxed cells are denser than the measured ones."}, "notes": ["Local fields, which are strong in a molecule or a molecular ion, would lower the index most along its bonds, and can halve the birefringence. If p, d or f levels of I form a band edge, spin–orbit coupling mixes them, which can brighten a weak or forbidden transition, though not one that parity forbids.", "The onsets rest on HSE06's gap, which is too narrow in such crystals, and leave out excitons, which lower a real edge and so take back much of that error, or reverse it. In our two tests, that gap lay 0.3 and 0.4 eV above the measured edge of absorption.", "Coordinates of k are in the reciprocal axes of the conventional cell.", "The remaining notes are on the crystal's structure and ground state.", "In a crystal of molecules, the gap in r²SCAN+rVV10 was typically 35 to 45% narrower than by G₀W₀ in our tests.", "With spin–orbit coupling a gap in r²SCAN+rVV10 is usually too narrow, so it needn't be nearer the real one than the gap without."], "caution": "Some of these results are doubtful; see the notes after them.", "values": {"refractive_index_at_long_wavelengths": 1.82, "electronic_permittivity": 3.33, "refractive_index_at_589_nm": 1.87, "refractive_index_at_589_nm_by_polarisation": {"along a": 1.82, "along b": 1.78, "along c": 2.0}, "birefringence_at_long_wavelengths": 0.187, "birefringence_at_589_nm": 0.212, "abbe_number": 27, "onset_of_direct_absorption_at_1_per_μm_eV": 4.82, "onset_above_band_gap_eV": 0.12, "onset_of_direct_absorption_at_10_per_μm_eV": 4.95, "direct_absorption_at_589_nm_per_μm": 0, "efficiency_of_an_ideal_solar_cell_0.5_μm_thick_by_direct_absorption_percent": 0.0}, "structure": {"cell": {"a": 7.642, "b": 4.859, "c": 20.808}, "sites": [["C", "4a", 0.0592, -0.0008, 0], ["C", "4a", 0.2282, 0.0105, 0.1918], ["H", "4a", 0.0499, 0.1948, 0.0249], ["H", "4a", 0.1019, 0.0654, 0.2118], ["H", "4a", 0.1898, 0.9575, 0.9821], ["H", "4a", 0.2254, 0.8181, 0.1655], ["I", "4a", 0.1097, 0.9784, 0.4172], ["I", "4a", 0.0999, 0.4482, 0.7726], ["Cl", "4a", -0.0009, 0.7319, 0.0535], ["Cl", "4a", 0.2028, 0.7766, 0.6398]], "relaxed_in": "r²SCAN+rVV10", "starting_structure": "a measured one from the Crystallography Open Database"}, "ground_state": {"method": "r²SCAN+rVV10", "program": "dft", "energy_above_hull_meV_per_atom": 185, "magnetic_order": "none"}, "notes_on_the_results": {"notes": ["Every transition is moved up by 0.87 eV, which makes the least direct gap 4.71 eV, as in HSE06. That is also its band gap, to within 0.02 eV.", "The transition across r²SCAN+rVV10's least direct gap, at a point near k = (0.43, 0, 0), is weak: its Kane energy 2|p|²/m is 0.07 eV, as a mean over polarisations (0.02 along a, 0.17 along b and 0.01 along c). That is summed over the 2 transitions within about 0.03 eV of the lowest. The first transition at that point whose mean Kane energy is 1 eV or more lies 0.38 eV higher.", "The polarisations' onsets lie close together: their spread, from where one reaches 1 per μm to where all do, is 0.05 eV.", "Up to 12 eV, the mean ε₂, smoothed by 0.1 eV, has peaks of 4.1 at 5.6 eV, 2.5 at 6.9 eV and 5.1 at 8.9 eV.", "Spin–orbit coupling, which is left out, narrows the least direct gap by 0.20 eV, and may move the onsets by as much.", "The remaining notes are on the crystal's structure and ground state.", "Its volume ends 7% smaller than in the measured structure from which it began. The calculation leaves out thermal and zero-point expansion."]}, "run_times": {"this_property": ["HSE06 single point with band energies (40 atoms, 8 k-points, bands at 9 k-points): 1.8 min on 32 vCPUs (Intel Xeon).", "r²SCAN+rVV10 single point with independent-particle optics (40 atoms, 24 k-points, 12-point k-mesh for the optics, 269 bands, k·p interpolation between the k-points): 58 s on 16 vCPUs (Intel Xeon).", "r²SCAN+rVV10 single point with independent-particle optics (40 atoms, 24 k-points, 1 k-point for the optics, 79 empty bands): 52 s on 16 vCPUs (Intel Xeon).", "Together these used 88 vCPU-minutes."]}}